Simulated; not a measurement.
{"formula": "AgMoO2(PO4)", "space_group": "P2_1/c", "property": "point defect", "of": {"defect": "F on O's site", "site": ["O", "4e", 0.0373, 0.1644, 0.7556]}, "method": {"name": "HSE06 supercell at one k-point, with the atoms held where r²SCAN left them after a search in PBEsol, and corrected for its size", "program": "VASP 6.6.1, with our DFT code for the band gap and the permittivities, and pydefect 0.10.1 for the correction"}, "notes": ["Only the nearest neighbours are listed, so longer bonds may be left out.", "In such a compound of Mo, HSE06's gap may be too wide as well as too narrow, and the levels' depths err with it.", "The remaining notes are on the crystal's structure and ground state.", "r²SCAN puts Cu's and Ag's filled d levels too high, so such a compound's gap is typically 0.8 to 1.5 eV too narrow, and can close."], "caution": "Some of these results are doubtful; see the notes after them.", "values": {"host_band_gap_eV": 3.35, "stable_charges": [1, 0], "transition_levels": [{"charges": "+1/0", "above_valence_band_eV": 1.77, "below_conduction_band_eV": 1.58}]}, "structure": {"cell": {"a": 6.346, "b": 11.924, "c": 13.408, "beta": 115.66}, "sites": [["Ag", "4e", 0.0829, 0.213, 0.1255], ["Ag", "4e", 0.3725, 0.7019, 0.8587], ["Mo", "4e", 0.1438, 0.1014, 0.8851], ["Mo", "4e", 0.3759, 0.6019, 0.1311], ["P", "4e", 0.1897, 0.1129, 0.4356], ["P", "4e", 0.3663, 0.5414, 0.6233], ["O", "4e", 0.0373, 0.1644, 0.7556], ["O", "4e", 0.0626, 0.5683, 0.1208], ["O", "4e", 0.1072, 0.9613, 0.8581], ["O", "4e", 0.1492, 0.6164, 0.5959], ["O", "4e", 0.1957, 0.2374, 0.4656], ["O", "4e", 0.2741, 0.6752, 0.0078], ["O", "4e", 0.2918, 0.0704, 0.0624], ["O", "4e", 0.2955, 0.096, 0.3526], ["O", "4e", 0.3342, 0.0509, 0.5429], ["O", "4e", 0.444, 0.7037, 0.2316], ["O", "4e", 0.4765, 0.1083, 0.9174], ["O", "4e", 0.4961, 0.5248, 0.7476]], "relaxed_in": "r²SCAN", "starting_structure": "a calculated one from the Materials Project"}, "ground_state": {"method": "r²SCAN", "program": "our DFT code", "energy_above_hull_meV_per_atom": 0, "magnetic_order": "none"}, "notes_on_the_results": {"notes": ["Charges from +1 to −1 were calculated, in a supercell of 144 atoms whose images lie 12.7 Å apart. There, at one mean-value k-point, away from Γ, VASP relaxed 13 defect structures with PBEsol, and then, with r²SCAN, the best at each charge that the defect held. A relaxation stops, often at its first step in the second functional, once it is predicted to gain under 4 meV more in the first or 8 meV in the second, and that gain is counted. One that runs out of steps may have up to 50 meV left. The size correction (after Kumagai and Oba) uses a static permittivity of 12.9 to 18.3 by axis. Of three sites it is on the one that is lowest at a charge of +1, by 0.60 and 0.60 eV in PBEsol. Its other charges were started only there, and on another site its levels may differ. Of the twelve sites that O has, only three were calculated.", "VASP then ran HSE06 on two of the defect's structures and on the perfect cell, with the atoms held. Those are the states that were stable in r²SCAN or might become so, and the hybrid hasn't tested any other charge. The valence-band top is the perfect cell's highest level, moved by r²SCAN's step from its k-point to the true top, and the gap of 3.4 eV is HSE06's by our DFT code.", "As the Fermi level rises through the gap, the defect's charge goes from +1 to 0. (+1/0) lies 1.77 eV above the valence-band top and 1.58 eV below the conduction-band bottom. No negative state was found to be stable in the gap.", "Counting from the valence-band top, the study from r²SCAN's energies, in the same gap, has (+1/0) at 2.04 eV.", "At a charge of +1, it has 1 Mo at 1.92 Å, where O had 1 Mo at 1.74 Å. At a charge of 0, with one unpaired electron and 83% of the atoms' spin on one Mo, it has 1 Mo at 1.97 Å, where O had 1 Mo at 1.74 Å.", "At a charge of −1 the extra electrons spread widely from each of the search's usual starting structures that settled in PBEsol, whose conduction band lies too low. A DX centre isn't ruled out."], "on_the_method": {"known_error": "Twenty donors' levels were 0.13 eV from measured ones on average, but the eight deeper than 0.1 eV were 0.3 off and the worst 1.2."}}, "run_times": {"this_property": ["Our DFT code, r²SCAN single point (72 atoms, 12 k-points): 20 s on 16 vCPUs (Intel Xeon).", "Our DFT code, HSE06 single point with band energies (72 atoms, 6 k-points, bands at 1 k-point): 4.4 min on 32 vCPUs (Intel Xeon).", "Our DFT code, r²SCAN single point with band energies (72 atoms, 24 k-points, bands at 4 k-points): 16 s on 16 vCPUs (AMD EPYC).", "Our DFT code, r²SCAN DFPT Γ-point phonons, permittivity and Born charges with their ground state (72 atoms, 20 k-points, further k-points of its own for the field's response): 19 min on 16 vCPUs (Intel Xeon).", "pydefect, finite-size charge corrections, 13 runs: 2 to 3 s each on 4 vCPUs, summing to 27 s.", "Its runs, timed or not, include those on the perfect crystal, and the semilocal search for the defect's structures."]}}